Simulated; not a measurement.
{"formula": "C24H18Cu2I2N4O3", "space_group": "C2", "property": "Bader charges", "method": {"name": "r²SCAN+rVV10, with Bader's analysis of the density", "program": "our DFT code", "known_error": "In our tests on over 100 crystals, our DFT code's and VASP's mean charges of an element differed by 0.01 e in the median, and by about 0.3 e at most, in perchlorates, where our DFT code's match a calculation with all the electrons."}, "notes": ["Sites are numbered by element in the order of the structure's list, and are given only where an element's atoms differ by 0.05 e or more.", "A Bader charge is not an oxidation state: in a salt it's usually smaller, and in an alloy it also counts how the atoms share the space.", "Our own script averages the atoms' charges, and gives any maximum of the density on a bond between two like atoms of a non-metal or metalloid to those atoms.", "The values leave out spin–orbit coupling.", "The remaining notes are on the crystal's structure and ground state.", "r²SCAN binds monovalent Cu in halides too weakly against divalent Cu and the metal, by 0.3 to 0.5 eV for each Cu atom in our tests against measurement. So it makes the real CuCl, CuBr and CuI unstable, and halides with less Cu too stable.", "r²SCAN+rVV10 puts Cu's and Ag's filled d levels too high, so such a compound's gap is typically 0.6 to 1.1 eV too narrow, and can close."], "values": {"mean_charges_e": {"N": -1.32, "H": 0.12, "Cu": 0.46, "C": 0.28, "O": -1.21, "I": -0.46}, "charges_of_unlike_sites_e": {"H1": 0.11, "H2": 0.1, "H3": 0.09, "H4": 0.12, "H5": 0.04, "H6": 0.43, "H7": 0.09, "H8": 0.07, "H9": 0.07, "C1": 0.01, "C2": 0.48, "C3": 0.01, "C4": -0.01, "C5": 0.36, "C6": -0.03, "C7": 1.53, "C8": -0.01, "C9": -0.03, "C10": 0.51, "C11": -0.03, "C12": 0.53}, "mean_basin_volumes_Å3": {"N": 13.6, "H": 5.8, "Cu": 14.8, "C": 9.7, "O": 16.3, "I": 40.5}}, "structure": {"cell": {"a": 31.136, "b": 4.059, "c": 8.848, "beta": 98.56}, "sites": [["N", "4c", 0.1059, 0, 0.6187], ["N", "4c", 0.1987, 0.5631, 0.237], ["H", "4c", 0.0077, 0.6583, 0.2894], ["H", "4c", 0.0391, 0.4168, 0.5349], ["H", "4c", 0.0604, 0.1053, 0.0832], ["H", "4c", 0.0897, 0.5744, 0.2151], ["H", "4c", 0.1089, 0.8744, 0.9093], ["H", "4c", 0.1327, 0.8896, 0.6755], ["H", "4c", 0.1492, 0.3613, 0.0828], ["H", "4c", 0.1878, 1.0008, 0.5515], ["H", "4c", 0.2428, 0.7831, 0.4039], ["Cu", "4c", 0.2442, 0.4677, 0.1034], ["C", "4c", 0.0174, 0.4808, 0.7519], ["C", "4c", 0.0237, 0.394, 0.9051], ["C", "4c", 0.044, 0.3507, 0.6544], ["C", "4c", 0.0565, 0.176, 0.9636], ["C", "4c", 0.0774, 0.1353, 0.7117], ["C", "4c", 0.0835, 0.0491, 0.8665], ["C", "4c", 0.0976, 0.9514, 0.465], ["C", "4c", 0.1234, 0.621, 0.2609], ["C", "4c", 0.1338, 0.8024, 0.3951], ["C", "4c", 0.1564, 0.5032, 0.1873], ["C", "4c", 0.1776, 0.8554, 0.4497], ["C", "4c", 0.2086, 0.7339, 0.3674], ["O", "2a", 0, 0.5618, 0], ["O", "4c", 0.0636, 0.0256, 0.3835], ["I", "4c", 0.2013, 0.484, 0.8271]], "relaxed_in": "r²SCAN+rVV10", "starting_structure": "a measured one from the Crystallography Open Database"}, "ground_state": {"method": "r²SCAN+rVV10", "program": "our DFT code", "energy_above_hull_meV_per_atom": 227, "magnetic_order": "none"}, "notes_on_the_results": {"notes": ["The remaining notes are on the crystal's structure and ground state.", "Its volume ends 5% smaller than in the measured structure from which it began. The calculation leaves out thermal and zero-point expansion."]}, "run_times": {"this_property": ["Our DFT code, r²SCAN+rVV10 single point with Bader charges (53 atoms, 80 k-points): 47 s on 16 vCPUs (AMD EPYC)."]}}